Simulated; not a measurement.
{"step": "MoF4* → MoF3* + F*", "face": "β-Mo₂N(001)", "about": "Part of a network of reactions for the thermal atomic layer deposition of Mo2N on itself. The slab was cut from the crystal at rev-vdW-DF2's lattice (a = 4.244, c = 7.987 Å), and is 10.3 Å thick, with its lowest 67% of atoms held and Mo and N outermost. In rev-vdW-DF2 it had the lowest surface energy of 12 endings with the film's own formula, of 8 low-index faces that aren't polar, each in its smallest cell. In rev-vdW-DF2's tests of this slab with Cl, CO and an adatom, a finer k-mesh than the energies' moved an energy of adsorption by up to 0.03 eV (1.3%), a wider cell (where the site was the same) by 0.01 eV (0.4%), and more held layers by 0.01 eV (0.6%), where the percentages are of those energies' mean size. In rev-vdW-DF2 3.5% of the bulk crystal's phonon modes are imaginary, down to 125i cm⁻¹, so it may distort, though this slab didn't. By that functional's static energies this ending would take up more N wherever the film is stable, so a lone fragment here binds to a face that would probably be partly covered. Vibrations are taken on a rigid slab, so by the reduced mass the stretch of a bond to one of its N, other than H's, can be a quarter or more too low. The film is taken to be this form of the crystal, though it may grow in another, or be amorphous.", "method": "Plane-wave PAW DFT in our DFT code. rev-vdW-DF2 made the structures and vibrations, from starts that learned potentials proposed, and r²SCAN+rVV10, optB88-vdW and RPBE are single points on those structures. optB88-vdW is close kin to rev-vdW-DF2, so their agreement shows little, and RPBE has no dispersion, so it binds large fragments too weakly. A star marks what is adsorbed. Each fragment is alone in its cell on a clean face, where a film that grows is crowded and rough. Energies are electronic, with no zero-point energy unless they say so. The slab is Mo72N36, with its lowest 72 atoms held, in a cell of 1.08 nm² by 27.5 Å, with a dipole correction. Its k-mesh is 2×2 shifted for structures and 3×3 shifted for energies, which are extrapolated from a Gaussian smearing of 0.2 eV. Each energy had a search for lower electronic states. rev-vdW-DF2's also tested for a magnet, and the other methods have spin only where it found one. Wavenumbers are with the slab held still, so by the reduced mass the stretch of a bond to one of its atoms is too low, by up to about half where that atom is much the lighter. Reactants and products are each at their lowest found, and apart, from runs that aren't among those timed here. Atoms count as bonded within 1.22 times the sum of their covalent radii plus 0.1 Å, and hollows of different stacking aren't told apart.", "search": "The learned potential PET-MAD began 18 scans and 40 guesses with the bonds half made, and refined the lowest, which it also tried at 24 other places. Another learned potential climbed from 32 copies of the lowest tops. DFT tried 3 of the lowest paths, and a lower one may exist. Moves between sites and conformers are taken to be faster than the step. One calculator jumped between all these structures, which is the likely cause of any warning on its trajectory's energy.", "known_errors": ["Against 15 barriers of small molecules on Ru, Rh, Ir and NiAl, derived from measurements (three are those of functionals that match molecular beams, one of them RPBE), the mean absolute error was 0.41 eV (46% of the mean size) in rev-vdW-DF2, 0.50 (55%) in r²SCAN+rVV10, 0.35 (39%) in optB88-vdW and 0.16 (18%) in RPBE. On average rev-vdW-DF2 put the 7 from the gas 0.56 eV (77%) too low, the 5 splittings on the surface 0.29 eV (31%) too low and the 3 recombinations 0.28 eV (22%) too high. In rev-vdW-DF2, 29 differences between them of over 0.2 eV (0.87 on average) were 58% off, and 86% had the right sign. So rev-vdW-DF2 missed our pass mark (0.2 eV and 25%, with differences under 50% off and 85% right in sign). RPBE met it. Trends between faces are barely tested. No measured case had a halogen, a precursor or a large ligand, or was on Mo or a silicide.", "In all 26 whole reactions that were checked against tabulated enthalpies (of metal halides, carbonyls and RuO₄), all four methods put the way from the gaseous precursor to the film too far uphill, by a mean 1.6 to 1.9 eV a molecule (47% to 57% of the mean size). Their spread doesn't show this error, and how it's shared among the steps is unknown.", "A random 162 steps were searched again on PET-MAD alone, about three times as hard and from another seed. In rev-vdW-DF2 its top was over 0.1 eV lower (about 14% of a typical barrier) in 24, and that much higher in 11. Only 10 of the lower ones were converged saddles that lead to the products, and those were at most 0.5 eV lower.", "As a test of the program alone, VASP made r²SCAN+rVV10 single points on the same structures for 1099 steps of smaller fragments without spin. Its barriers differed from our DFT code's by a mean 0.004 eV (0.6% of their mean size), and by at most 0.03."], "outcome": "The top is a saddle that was converged on DFT's forces, with a negative curvature along its mode. DFT relaxations from its two sides gave the structures before and after it. Those could stop at 0.05 eV/Å, so either may be a shelf and no true minimum. The Mo–F distance is already 2.83 Å in the minimum before this saddle, which is past what counts as a bond. DFT also followed that first stretch, and its top lies 0.03 eV lower in rev-vdW-DF2.", "top_above_the_reactants_eV": {"rev-vdW-DF2": 0.81, "r²SCAN+rVV10": 1.11, "optB88-vdW": 0.85, "RPBE": 0.72, "range": "0.39 eV, 45% of their mean size (0.30 eV without RPBE)"}, "reaction_energy_eV": {"rev-vdW-DF2": 0.27, "r²SCAN+rVV10": 0.55, "optB88-vdW": 0.32, "RPBE": 0.11, "range": "0.44 eV, 141% of their mean size (0.28 eV without RPBE)", "signs": "agree"}, "rates": {"about": "By transition-state theory, at kT/h over the highest in free energy of the top and the two sides, with no tunnelling, diffusion or count of equivalent paths. Where two fragments meet, a constant is per site, and is to be multiplied by both coverages. The adsorbate's atoms vibrate harmonically on a rigid slab, with imaginary modes and those under 50 cm⁻¹ raised to that, which understates the entropy of what is loosely bound.", "°C": [200, 300, 400], "forward": {"rev-vdW-DF2_zero_point_change_to_the_top_eV": -0.02, "rev-vdW-DF2_prefactor_over_the_top_at_300_°C_per_s": "1.1e+13", "log10_rate_constant_per_s": {"rev-vdW-DF2": [4.6, 6.1, 7.2], "r²SCAN+rVV10": [1.4, 3.4, 4.9], "optB88-vdW": [4.2, 5.8, 6.9], "RPBE": [5.5, 6.8, 7.8], "range": [4.1, 3.4, 2.9], "range_without_RPBE": [3.2, 2.7, 2.3]}}, "backward": {"rev-vdW-DF2_zero_point_change_to_the_top_eV": -0.01, "rev-vdW-DF2_prefactor_over_the_top_at_300_°C_per_s": "2.7e+12", "log10_rate_constant_per_s": {"rev-vdW-DF2": [6.8, 7.8, 8.5], "r²SCAN+rVV10": [6.6, 7.6, 8.4], "optB88-vdW": [6.9, 7.9, 8.6], "RPBE": [6.1, 7.2, 8.0], "range": [0.8, 0.7, 0.6], "range_without_RPBE": [0.3, 0.3, 0.2]}}}, "in_rev-vdW-DF2": {"apart": {"MoF4*": "Mo to 4 Mo; F to 1 Mo (×4)", "MoF3*": "Mo to 4 Mo; F to 1 Mo (×2)", "F*": "F to 1 Mo"}, "along_the_path": {"before": {"eV_against_the_top_on_the_structures_mesh": -0.05, "parting_Mo1–F2_Å": 2.83, "bonded": "Mo to 4 Mo; F to 1 Mo (×3)"}, "top": {"eV_against_the_top_on_the_structures_mesh": 0.0, "parting_Mo1–F2_Å": 3.35, "bonded": "Mo to 4 Mo; F to 1 Mo (×3)"}, "after": {"eV_against_the_top_on_the_structures_mesh": -0.06, "parting_Mo1–F2_Å": 3.64, "bonded": "Mo to 4 Mo; F to 2 Mo; F to 1 Mo (×2)"}}, "at_the_top": {"bonds_to_the_slab_Å": {"Mo1–Mo(s)": [2.51, 2.75, 2.8, 2.81], "F2–Mo(s)": [2.02], "F3–Mo(s)": [2.08], "F5–Mo(s)": [2.08]}, "own_bonds_Å": {"Mo1–F3": 2.02, "Mo1–F4": 1.89, "Mo1–F5": 2.02}, "bader_charge_e": -1.4, "bader_charges_e": {"Mo1": 1.22, "F2": -0.7, "F3": -0.66, "F4": -0.61, "F5": -0.66}, "work_function_eV": {"clean": 4.15, "with_it": 5.3}, "d_band_centre_of_the_bonded_atoms_when_clean_eV": -0.3, "largest_move_of_a_slab_atom_Å": 0.2, "wavenumbers_cm-1": "42i 64 109 144 154 179 183 203 234 373 380 424 459 492 616", "structure_Å": "Mo1 0.00 0.00 1.48; F2 -2.60 2.12 1.47; F3 -1.49 -1.34 1.72; F4 0.17 -0.19 3.36; F5 1.37 1.46 1.74; Mo(s) 1.43 1.58 -0.33; Mo(s) -1.59 -1.40 -0.36; Mo(s) -1.52 1.60 -0.16; Mo(s) 1.33 -1.34 -0.17"}}, "doubts": ["Some of these results are doubtful; see the notes after them."], "notes_on_the_results": {"doubts": ["MoF4* has a moment in r²SCAN+rVV10 that differs from rev-vdW-DF2's by over 2 μB, so that energy may include the slab's own magnetism."]}, "run_times": ["a search for a fragment's poses with the learned potential PET-MAD (113 atoms): 587 s on 16 vCPUs (AMD EPYC).", "a search for a step's saddles with the learned potential PET-MAD (113 atoms): 695 s on 16 vCPUs (Intel Xeon).", "rev-vdW-DF2 search for a saddle and its ends in our DFT code, with the learned potential PET-MAD choosing the steps, 3 runs (113 atoms): 499 to 3,595 s each on 16 vCPUs (AMD EPYC, Intel Xeon).", "rev-vdW-DF2 relaxation of a slab in our DFT code (108 atoms): 56 s on 16 vCPUs (AMD EPYC).", "rev-vdW-DF2 single point on a slab in our DFT code, with a search for lower electronic states, 3 runs (108 to 113 atoms): 31 to 1,487 s each on 16 vCPUs (AMD EPYC, Intel Xeon).", "r²SCAN+rVV10 single point on a slab in our DFT code, with a search for lower electronic states, 2 runs (108 to 113 atoms): 212 to 227 s each on 16 vCPUs (AMD EPYC).", "optB88-vdW single point on a slab in our DFT code, with a search for lower electronic states, 2 runs (108 to 113 atoms): 85 to 95 s each on 16 vCPUs (AMD EPYC, Intel Xeon).", "RPBE single point on a slab in our DFT code, with a search for lower electronic states, 2 runs (108 to 113 atoms): 97 to 122 s each on 16 vCPUs (AMD EPYC, Intel Xeon).", "searches for saddles and their ends with a learned potential, and not DFT (113 atoms): 23 s on one shared H100.", "rev-vdW-DF2 force constants of an adsorbate by finite differences in our DFT code (113 atoms): 728 s on 16 vCPUs (Intel Xeon)."]}